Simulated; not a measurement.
{"series": "Ions by the loss of Cl from MCl2(PH3), in the gas", "what_changes": "the central atom, M", "about": "These values are gathered from the members' own records, and the series may have further members that aren't given here. A pair of members is compared in the methods that have both. The methods disagree on it if two put it in opposite orders, each by more than any stated margin, and it's otherwise too close to tell if one is within that margin. Signs are counted likewise. A percentage is null where the mean size is within the margin. Agreement between methods doesn't show that they're right.", "quantities": [{"quantity": "the threshold at 0 K of dissociative attachment, with the electron on what is lost, in eV"}, {"quantity": "the threshold at 0 K of dissociative ionisation, in eV", "methods_and_checks": ["A threshold is the least energy that an electron has to bring for the parts at rest, with no barrier or resonance calculated, and a negative one means that the step gives out energy. Single points in PySCF, in a triple-zeta basis with diffuse functions (quadruple zeta for CCSD(T)), on ωB97X-D3(BJ) structures, with a shared spin–orbit shift and, unless the value is vertical, zero-point energy. A member may never have been made. Each ion has the lowest form that any start reached. Other isomers weren't searched for, and may lie lower. The check that follows covers only the members that are marked as within it. On 16 measured thresholds of dissociative ionisation (of halomethanes, three hydrides and three carbonyls), ωB97M-V is off by a mean of 0.25 eV (2.1%), which passes the limit of 3% that was set beforehand, as do its trends."], "members": [{"member": "e⁻ + CoCl2(PH3) → CoCl(PH3)⁺ + Cl + 2 e⁻", "ωB97M-V": 11.12, "PBE0-D3(BJ)": 11.06, "r²SCAN-D4": 11.27, "B2GP-PLYP-D3(BJ)": 10.98, "CCSD(T)": 11.1}, {"member": "e⁻ + NiCl2(PH3) → NiCl(PH3)⁺ + Cl + 2 e⁻", "note": "In r²SCAN-D4, NiCl(PH3)⁺ slid away from the electronic state that it started in.", "ωB97M-V": 11.2, "PBE0-D3(BJ)": 11.16, "r²SCAN-D4": 11.28, "B2GP-PLYP-D3(BJ)": 11.12, "CCSD(T)": 11.26}, {"member": "e⁻ + ZnCl2(PH3) → ZnCl(PH3)⁺ + Cl + 2 e⁻", "ωB97M-V": 10.7, "PBE0-D3(BJ)": 10.66, "r²SCAN-D4": 10.75, "B2GP-PLYP-D3(BJ)": 10.6, "CCSD(T)": 10.7}, {"member": "e⁻ + BCl2(PH3) → BCl(PH3)⁺ (rearranged) + Cl + 2 e⁻", "note": "BCl(PH3)⁺ has 1 new B–P contact at a bonding distance (1.93 Å). So this value isn't comparable with an intact ion's.", "ωB97M-V": 11.31, "PBE0-D3(BJ)": 11.38, "r²SCAN-D4": 11.36, "B2GP-PLYP-D3(BJ)": 11.16, "CCSD(T)": 11.22}, {"member": "e⁻ + AlCl2(PH3) → AlCl(PH3)⁺ + Cl + 2 e⁻", "ωB97M-V": 10.95, "PBE0-D3(BJ)": 10.98, "r²SCAN-D4": 11.07, "B2GP-PLYP-D3(BJ)": 10.89, "CCSD(T)": 11.01}, {"member": "e⁻ + GaCl2(PH3) → GaCl(PH3)⁺ + Cl + 2 e⁻", "ωB97M-V": 10.63, "PBE0-D3(BJ)": 10.6, "r²SCAN-D4": 10.7, "B2GP-PLYP-D3(BJ)": 10.55, "CCSD(T)": 10.64}, {"member": "e⁻ + InCl2(PH3) → InCl(PH3)⁺ + Cl + 2 e⁻", "ωB97M-V": 10.43, "PBE0-D3(BJ)": 10.35, "r²SCAN-D4": 10.45, "B2GP-PLYP-D3(BJ)": 10.31, "CCSD(T)": 10.4}, {"member": "e⁻ + SiCl2(PH3) → SiCl(PH3)⁺ + Cl + 2 e⁻", "ωB97M-V": 10.7, "PBE0-D3(BJ)": 10.8, "r²SCAN-D4": 10.85, "B2GP-PLYP-D3(BJ)": 10.66, "CCSD(T)": 10.69}, {"member": "e⁻ + GeCl2(PH3) → GeCl(PH3)⁺ + Cl + 2 e⁻", "ωB97M-V": 10.5, "PBE0-D3(BJ)": 10.52, "r²SCAN-D4": 10.61, "B2GP-PLYP-D3(BJ)": 10.45, "CCSD(T)": 10.49}], "agreement": {"margin": 0.05, "all methods": {"on_each_member's_sign": {"agree": 9, "disagree": 0}, "on_each_pair's_order": {"agree": 31, "disagree": 0, "too_close_to_tell": 5}}, "PBE0-D3(BJ) against ωB97M-V": {"on_each_member's_sign": {"agree": 9, "disagree": 0}, "on_each_pair's_order": {"agree": 35, "disagree": 0, "too_close_to_tell": 1}, "mean_difference": -0.00333, "mean_absolute_difference_as_percent_of_the_mean_size": 0.5, "mean_absolute_difference_in_changes_between_members_as_percent_of_their_mean_size": 19.1}, "r²SCAN-D4 against ωB97M-V": {"on_each_member's_sign": {"agree": 9, "disagree": 0}, "on_each_pair's_order": {"agree": 33, "disagree": 0, "too_close_to_tell": 3}, "mean_difference": 0.0889, "mean_absolute_difference_as_percent_of_the_mean_size": 0.8, "mean_absolute_difference_in_changes_between_members_as_percent_of_their_mean_size": 14.6}, "B2GP-PLYP-D3(BJ) against ωB97M-V": {"on_each_member's_sign": {"agree": 9, "disagree": 0}, "on_each_pair's_order": {"agree": 33, "disagree": 0, "too_close_to_tell": 3}, "mean_difference": -0.0911, "mean_absolute_difference_as_percent_of_the_mean_size": 0.8, "mean_absolute_difference_in_changes_between_members_as_percent_of_their_mean_size": 12.4}, "CCSD(T) against ωB97M-V": {"on_each_member's_sign": {"agree": 9, "disagree": 0}, "on_each_pair's_order": {"agree": 33, "disagree": 0, "too_close_to_tell": 3}, "mean_difference": -0.00333, "mean_absolute_difference_as_percent_of_the_mean_size": 0.3, "mean_absolute_difference_in_changes_between_members_as_percent_of_their_mean_size": 13.7}}}, {"quantity": "the threshold at 0 K of dissociative attachment, with the electron on what remains, in eV"}]}